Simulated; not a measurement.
{"formula": "Y2FeCo3Si4", "space_group": "P-4m2", "property": "optical response and colour of a metal", "method": {"name": "r²SCAN", "program": "dft", "known_error": "In our tests on 21 metals, its reflectance near 633 nm missed the measured one by 4 percentage points in the median, but by 19 to 28 in copper, TiN and AuAl₂, and in an earlier test by 38 in VN."}, "notes": ["The spectrum is that of independent particles, without local fields or spin–orbit coupling. The free electrons' damping isn't calculated, but taken as 0.1 eV. The transitions between bands are smeared by 0.1 eV, and their lifetimes, which would smooth peaks and dips, are left out.", "A reflectance is a flat surface's at normal incidence, and the colour is that of its mirror reflection in daylight. They and ε are means over polarisations. The film is free-standing and has that mean ε, and the sunlight is AM1.5G. The sphere is far smaller than the wavelength, and a value for a range is a mean over photon energy. The dip is the lowest clear local minimum from 390 to 750 nm, and its place is only rough.", "The lowest plasmon is taken as the first energy at which ε₁ rises through zero with an ε₂ under 2, or under 5 if that zero is sharp. The strongest peak of energy loss can lie far higher. Over 8 eV ε₁ often grazes zero, so the plasmon can be many eV wide, and another zero could have counted. Its energy hasn't been tested against measurement.", "The remaining notes are on the crystal's structure and ground state.", "r²SCAN puts the magnetic metals Cr, Fe and Co too low in energy beside many of their compounds, so one that has been made can seem unstable, most of all where that element is among its competing phases."], "values": {"unscreened_plasma_energy_of_free_electrons_eV": 3.67, "least_unscreened_plasma_energy_over_polarisations_eV": 3.32, "polarisation_of_plasmon_and_onset": "along c", "lowest_plasmon_eV": 17.3, "interband_onset_eV": null, "reflectance_percent": {"450 nm": 39, "550 nm": 39, "633 nm": 47, "650 nm": 49}, "permittivity_at_633_nm": {"ε1": -1.8, "ε2": 14}, "dip_in_reflectance": {"wavelength_nm": 480, "reflectance_percent": 38}, "interband_ε2": {"0.5 eV": 41, "0.75 eV": 37, "1 eV": 25, "1.25 eV": 18, "1.5 eV": 18, "2 eV": 13, "3 eV": 11, "5 eV": 7.4}, "plasmonic_quality_−ε1/ε2_at_633_nm": 0.13, "colour_CIELAB": {"L*": 70, "a*": 6, "b*": 2, "C*": 6}, "sunlight_absorbed_by_an_opaque_piece_percent": 47, "daylight_through_a_10_nm_film_percent": 40, "width_of_hyperbolic_range_eV": 0.0, "absorption_of_a_small_sphere_in_water_um2_per_um3": {"400 to 700 nm": 18, "700 to 1350 nm": 7.4}, "mean_interband_ε2_from_800_to_2500_nm": 27}, "structure": {"cell": {"a": 3.881, "c": 9.635}, "sites": [["Y", "2g", 0, 0.5, 0.2472], ["Fe", "1a", 0, 0, 0], ["Co", "1b", 0.5, 0.5, 0], ["Co", "1c", 0.5, 0.5, 0.5], ["Co", "1d", 0, 0, 0.5], ["Si", "2g", 0, 0.5, 0.6205], ["Si", "2g", 0, 0.5, 0.8836]], "relaxed_in": "r²SCAN", "starting_structure": "a guess, made by putting other elements into another crystal's structure, and relaxing or resizing it with learned potentials"}, "ground_state": {"method": "r²SCAN", "program": "dft", "energy_above_hull_meV_per_atom": 10, "magnetic_order": "none"}, "notes_on_the_results": {"notes": ["The free electrons' plasma energy is 3.67 eV (3.3 across c and 4.3 along c). The plasmon is given for light polarised along c, where the crystal conducts best. That polarisation's ε₁ first rises through zero at 1.94 eV, but with an ε₂ of 6.0 that is too damped to count as a plasmon. The lowest zero that is sharp, or has little loss, is the plasmon at 17.30 eV.", "Up to 8 eV, the mean ε₂ of the transitions between bands has local peaks of 13 at 3.2 eV and 9.8 at 6.4 eV. For light polarised along c, the ε₂ of the transitions between bands is already over 1 at 0.3 eV, the lowest energy that is looked at, so no onset is given. A clear window, in which it stays under 1 just above the plasmon, is looked for only where the plasmon lies under 5 eV.", "At 633 nm, by axis, ε is −2.8 + 18i across c and 0.21 + 5.9i along c. Depending on the polarisation, it reflects 55% across c and 33% along c, a contrast of 22 points.", "The absorption of a small sphere of it in water has no strong, clear peak between 0.5 and 5 eV, but rises to 47 μm² per μm³ by 5 eV. The sphere's plasmon needs ε₁ near −3.5 and a small ε₂.", "From 0.60 eV to 1.72 eV, ε₁ is negative for one polarisation and positive for another, and that is the widest of several such stretches. But to count as hyperbolic it has to be larger in size than ε₂ in both, and no such range is 0.05 eV wide. Within that stretch it comes nearest at 1.36 eV, where ε is 5.0 + 24i across c and −11 + 8.4i along c."]}, "run_times": {"this_property": ["r²SCAN single point with independent-particle optics (10 atoms, 384 k-points, 192-point k-mesh for the optics, 129 bands, k·p interpolation between the k-points): 79 s on 4 vCPUs (AMD EPYC)."]}}